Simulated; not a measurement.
{"step": "N2H4* → 2 NH2*", "covered_by": "(EtCp)*, 3 in the cell, or 1.8 a nm²", "abbreviations": {"EtCp": "ethylcyclopentadienyl, C7H9"}, "face": "Ru(10-15)", "about": "Part of a network of reactions for the thermal atomic layer deposition of Ru on itself. The slab was cut from the crystal at rev-vdW-DF2's lattice (a = 2.711, c = 4.276 Å), and is 7.2 Å thick, with its lowest 50% of atoms held. It has narrow (0001) terraces, between steps of both close-packed sorts. In rev-vdW-DF2's tests of this slab with Cl, CO and an adatom, a finer k-mesh than the energies' moved an energy of adsorption by up to 0.01 eV (0.6%), a wider cell (where the site was the same) by 0.01 eV (0.6%), and more held layers by 0.13 eV (7.0%), where the percentages are of those energies' mean size.", "method": "Plane-wave PAW DFT in our DFT code. rev-vdW-DF2 made the structures and vibrations, from starts that learned potentials proposed, and r²SCAN+rVV10, optB88-vdW and RPBE are single points on those structures. optB88-vdW is close kin to rev-vdW-DF2, so their agreement shows little. RPBE has no dispersion, so it binds large fragments too weakly, to the slab and to each other. A star marks what is adsorbed. Energies are electronic, with no zero-point energy unless they say so. PET-MAD ran with D3 dispersion. The slab is Ru100, with its lowest 50 atoms held, in a cell of 1.69 nm² by 25 Å, with a dipole correction. Its k-mesh is 2×2 shifted for structures and 2×2 shifted for energies, which are extrapolated from a Gaussian smearing of 0.2 eV. Each energy had a search for lower electronic states. rev-vdW-DF2's also tested for a magnet, and the other methods have spin only where it found one. In a bond or a structure the slab's atoms are marked (s) and the layer's (l), and z is from the slab's highest atom under the layer alone. Atoms count as bonded within 1.22 times the sum of their covalent radii plus 0.1 Å, and hollows of different stacking aren't told apart. Wavenumbers are with the slab held still, so by the reduced mass the stretch of a bond to one of its atoms is too low, by up to about half where that atom is much the lighter. The layer is held still too, so the stretch of a heavy atom's bond to one of its light atoms can be several times too low. The layer's copies are spectators, and whatever the equation names is added to them. Every structure has that same count, which stay whole on the slab but are arranged anew, and its energy is taken against the layer alone, as its own search arranged it, which needn't be the lowest way. What is added can squeeze the spectators into the rest of a small cell, which can cost more than on a wide face at this coverage. Only a metal atom that is added, bare or in a complex, may bond to spectators, and not if one of its ligands is their like. Any other bond to one counts as another species, and so as another step. Whether such a layer would form, or last at a process's temperature, isn't tested here. Each reactant and product is at its lowest found, in a cell of its own with the whole layer.", "the_layer_alone_in_rev-vdW-DF2": {"copies_by_their_bonds": {"C to 1 Ru (×4)": 2, "C to 1 Ru (×5)": 1}}, "search": "The learned potential PET-MAD began 18 scans and 40 guesses with the bonds half made, tried tops in 64 further arrangements of the spectators, and refined the lowest. DFT tried 3 of its lowest paths, and a lower one may exist. Moves between sites, of the spectators too, are taken to be faster than the step.", "known_errors": ["Against 15 barriers of small molecules on Ru, Rh, Ir and NiAl, derived from measurements (three are those of functionals that match molecular beams, one of them RPBE), the mean absolute error was 0.41 eV (46% of the mean size) in rev-vdW-DF2, 0.50 (55%) in r²SCAN+rVV10, 0.35 (39%) in optB88-vdW and 0.16 (18%) in RPBE. On average rev-vdW-DF2 put the 7 from the gas 0.56 eV (77%) too low, the 5 splittings on the surface 0.29 eV (31%) too low and the 3 recombinations 0.28 eV (22%) too high. In rev-vdW-DF2, 29 differences between them of over 0.2 eV (0.87 on average) were 58% off, and 86% had the right sign. So rev-vdW-DF2 missed our pass mark (0.2 eV and 25%, with differences under 50% off and 85% right in sign). RPBE met it. Trends between faces are barely tested. No measured case had a halogen, a precursor or a large ligand, or was on Mo or a silicide.", "That check is of clean faces. Among spectators only two values were checked, water's binding among O on Ru and CO's barrier to burning among O on Rh (with 0.44 of a layer, against the measured 0.5), and the mean absolute error was 0.18 eV (20% of the mean size) in rev-vdW-DF2, 0.33 (37%) in r²SCAN+rVV10, 0.18 (21%) in optB88-vdW and 0.27 (30%) in RPBE. These are too few for a pass.", "A lower arrangement may exist. A fragment that is no step's reactant has seldom had such a start.", "Of 161 random states and tops on covered faces, a search twice as long from another seed found one lower by over 0.1 eV for 29 (18%), by 1.12 eV at most, and only a higher one for 25. It found one for 1 of the 2 that had none.", "In 14 random cases with no spin in the narrower cells, VASP's r²SCAN+rVV10 gave the saddles' heights over their two ends within 0.008 eV of this program's on average (1.0% of their mean size), and 0.04 eV at worst."], "outcome": "The top is a saddle that was converged on DFT's forces, with a negative curvature along its mode. DFT relaxations from its two sides gave the structures before and after it. Those could stop at 0.05 eV/Å, so either may be a shelf and no true minimum.", "top_above_the_reactants_eV": {"covered": {"rev-vdW-DF2": 0.2, "r²SCAN+rVV10": 0.23, "optB88-vdW": 0.23, "RPBE": 0.13, "range": "0.10 eV, 51% of their mean size (0.03 eV without RPBE)"}, "clean": {"rev-vdW-DF2": 0.3, "r²SCAN+rVV10": 0.39, "optB88-vdW": 0.26, "RPBE": 0.27}}, "top_above_the_free_molecule_eV": {"covered": {"rev-vdW-DF2": -1.27, "r²SCAN+rVV10": -1.35, "optB88-vdW": -1.27, "RPBE": -0.35, "range": "1.00 eV, 94% of their mean size (0.08 eV without RPBE)", "signs": "agree"}, "clean": {"rev-vdW-DF2": -1.74, "r²SCAN+rVV10": -1.85, "optB88-vdW": -1.74, "RPBE": -0.92}}, "top_above_the_products_eV": {"covered": {"rev-vdW-DF2": 2.89, "r²SCAN+rVV10": 3.16, "optB88-vdW": 2.84, "RPBE": 2.79, "range": "0.37 eV, 13% of their mean size (0.32 eV without RPBE)"}, "clean": {"rev-vdW-DF2": 2.72, "r²SCAN+rVV10": 2.93, "optB88-vdW": 2.72, "RPBE": 2.76}}, "reaction_energy_eV": {"covered": {"rev-vdW-DF2": -2.69, "r²SCAN+rVV10": -2.93, "optB88-vdW": -2.61, "RPBE": -2.67, "range": "0.32 eV, 12% of their mean size (0.32 eV without RPBE)", "signs": "agree"}, "clean": {"rev-vdW-DF2": -2.42, "r²SCAN+rVV10": -2.54, "optB88-vdW": -2.46, "RPBE": -2.49}}, "rise_of_the_top_from_the_clean_face_eV": {"rev-vdW-DF2": 0.47, "r²SCAN+rVV10": 0.5, "optB88-vdW": 0.47, "RPBE": 0.56, "range": "0.09 eV, 18% of their mean size (0.03 eV without RPBE)", "signs": "agree"}, "rates": {"about": "By transition-state theory, at kT/h over the highest in free energy of the top and the two sides, with no tunnelling, diffusion or count of equivalent paths. Where two fragments meet, a constant is per site, and is to be multiplied by both coverages. The adsorbate's atoms vibrate harmonically on a rigid slab, with imaginary modes and those under 50 cm⁻¹ raised to that, which understates the entropy of what is loosely bound. They leave out the layer's own vibrations and the entropy of its arrangements.", "°C": [200, 300, 400], "forward": {"rev-vdW-DF2_zero_point_change_to_the_top_eV": -0.09, "rev-vdW-DF2_prefactor_over_the_top_at_300_°C_per_s": "1.0e+13", "log10_rate_constant_per_s": {"rev-vdW-DF2": [11.7, 12.0, 12.2], "r²SCAN+rVV10": [11.4, 11.8, 12.0], "optB88-vdW": [11.4, 11.8, 12.0], "RPBE": [12.5, 12.7, 12.8], "range": [1.1, 0.9, 0.8], "range_without_RPBE": [0.3, 0.2, 0.2]}}, "backward": {"rev-vdW-DF2_zero_point_change_to_the_top_eV": 0.0, "rev-vdW-DF2_prefactor_over_the_top_at_300_°C_per_s": "1.6e+13", "log10_rate_constant_per_s": {"rev-vdW-DF2": [-17.6, -12.2, -8.4], "r²SCAN+rVV10": [-20.4, -14.5, -10.4], "optB88-vdW": [-17.1, -11.8, -8.1], "RPBE": [-16.6, -11.3, -7.7], "range": [3.8, 3.2, 2.7], "range_without_RPBE": [3.3, 2.7, 2.3]}}, "from_the_gas": {"about": "Of an ideal gas that is trapped at every collision, and then either leaves or takes this step, on 15 sites a nm². It assumes a free way to where the path begins, which may be a ready hole in the layer, so the real chance may be orders of magnitude lower.", "collisions_per_site_and_s_at_10_Pa": [14000.0, 13000.0, 12000.0], "log10_chance_per_collision_if_the_way_in_is_free": {"rev-vdW-DF2": [0.0, 0.0, 0.0], "r²SCAN+rVV10": [0.0, 0.0, 0.0], "optB88-vdW": [0.0, 0.0, 0.0], "RPBE": [-0.2, -0.6, -0.9], "range": [0.2, 0.6, 0.9], "range_without_RPBE": [0.0, 0.0, 0.0]}}}, "in_rev-vdW-DF2": {"apart": {"N2H4*": "N to 1 Ru (×2)", "NH2*": "N to 2 Ru"}, "along_the_path": {"before": {"eV_against_the_top_on_the_structures_mesh": -0.22, "parting_N1–N4_Å": 1.46, "bonded": "N to 1 Ru (×2)"}, "top": {"eV_against_the_top_on_the_structures_mesh": 0.0, "parting_N1–N4_Å": 1.76, "bonded": "N to 1 Ru (×2)"}, "after": {"eV_against_the_top_on_the_structures_mesh": -2.5, "parting_N1–N4_Å": 2.98, "bonded": "N to 2 Ru (×2)"}}, "at_the_top": {"bonds_to_the_slab_Å": {"N1–Ru(s)": [2.08], "N4–Ru(s)": [2.07]}, "own_bonds_Å": {"N1–H2": 1.03, "N1–H3": 1.03, "N1–N4": 1.76, "N4–H5": 1.03, "N4–H6": 1.03}, "bader_charge_e": -0.07, "bader_charges_e": {"N1": -0.76, "H2": 0.37, "H3": 0.36, "N4": -0.77, "H5": 0.36, "H6": 0.38}, "work_function_eV": {"the_layer_alone": 3.8, "with_it": 3.29}, "wavenumbers_cm-1": "489i 74 96 200 383 405 499 504 849 910 937 963 1438 1470 3278 3290 3391 3400", "to_the_nearest_spectators_Å": ["H3–H(l) 2.55", "N1–H(l) 2.71", "H6–C(l) 3.55"], "structure_Å": "N1 0.00 0.00 2.03; H2 0.72 0.62 2.42; H3 -0.76 -0.11 2.71; N4 0.80 -1.57 2.00; H5 0.24 -2.14 2.64; H6 1.72 -1.41 2.42; Ru(s) -0.50 0.29 0.02; Ru(s) 0.75 -2.06 -0.01; H(l) -2.97 -0.82 1.64; H(l) -0.65 2.60 2.44; C(l) 4.45 0.85 2.68"}}, "notes": ["Some of the clean face's values are from a cell of another width."], "doubts": ["The barrier to getting through the layer from the gas has no estimate here, and may be what limits this step."], "run_times": ["a search for a fragment's layers with the learned potential PET-MAD (260 atoms): 8,901 s on 16 vCPUs (AMD EPYC).", "anneals by molecular dynamics, and relaxations with a learned potential, and not DFT (148 atoms): 145 s on one shared H100.", "relaxations with a learned potential, and not DFT (148 atoms): 2 s on one shared H100.", "rev-vdW-DF2 relaxation of a slab in our DFT code, 4 runs (148 atoms): 426 to 940 s each on 16 vCPUs (AMD EPYC).", "rev-vdW-DF2 single point on a slab in our DFT code, with a search for lower electronic states, 4 runs (148 to 154 atoms): 83 to 1,580 s each on 16 vCPUs (AMD EPYC, Intel Xeon).", "a search for a fragment's poses with the learned potential PET-MAD (106 atoms): 258 s on 16 vCPUs (AMD EPYC).", "a search for a step's saddles with the learned potential PET-MAD, 2 runs (106 to 154 atoms): 1,205 to 2,098 s each on 16 vCPUs (AMD EPYC, Intel Xeon).", "a search for a fragment's poses among spectators with the learned potential PET-MAD (154 atoms): 907 s on 16 vCPUs (AMD EPYC).", "rev-vdW-DF2 search for a saddle and its ends in our DFT code, with the learned potential PET-MAD choosing the steps (154 atoms): 2,309 s on 16 vCPUs (AMD EPYC).", "r²SCAN+rVV10 single point on a slab in our DFT code, with a search for lower electronic states, 2 runs (148 to 154 atoms): 333 to 391 s each on 16 vCPUs (AMD EPYC).", "optB88-vdW single point on a slab in our DFT code, with a search for lower electronic states, 2 runs (148 to 154 atoms): 87 to 184 s each on 16 vCPUs (AMD EPYC, Intel Xeon).", "RPBE single point on a slab in our DFT code, with a search for lower electronic states, 2 runs (148 to 154 atoms): 68 to 281 s each on 16 vCPUs (AMD EPYC, Intel Xeon).", "rev-vdW-DF2 force constants of an adsorbate by finite differences in our DFT code (154 atoms): 2,248 s on 16 vCPUs (Intel Xeon)."]}